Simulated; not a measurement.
{"formula": "HfNbSn", "space_group": "I4/mmm", "property": "relaxed structure and formation energy", "method": {"name": "r²SCAN", "program": "dft", "known_error": "On alloys and other crystals with few anions or none in our tests, it missed measured formation enthalpies by 0.05 eV per atom and volumes by 1.5% on average. Its competing phases and elements may have used one too. Put on one zero, their energies agreed within 0.13 meV per atom in nine of ten, but about one magnetic run in fifty ended in another state."}, "notes": ["A learned potential took the relaxation's first steps, and DFT finished it. No distortion of lower symmetry was looked for, except any that an order of spins or orbitals brings, so the crystal may be unstable against one.", "The values with spin–orbit coupling rest on a further run, with no atom moved. All the others leave it out.", "The hull is built from a list of measured and predicted phases of these elements, in the same method. Most of those were relaxed by a learned potential and then loosely by DFT, which in a few left the potential's cell as it was.", "In our tests the cohesive energies of 22 transition metals missed by 0.4 eV per atom on average, and a compound carries its elements' errors in proportion.", "The states at the Fermi level are averaged over about 0.1 eV.", "The formation energy is relative to hcp Hf, bcc Nb and grey Sn.", "Our list of phases has no other structure of this formula, so none was compared.", "r²SCAN puts grey tin, the reference for Sn, about 0.1 eV per atom too far below white tin, the metal (against the real difference in Mehl et al., arXiv:2010.07168). So a metal's formation energy can be about 0.1 eV too high for each Sn atom, as our fit to measured intermetallics also finds, with a wide scatter. That changes its energy above the hull only where elemental Sn is a competing phase."], "values": {"formation_energy_eV_per_atom": -0.35, "energy_above_hull_meV_per_atom": 0, "cohesive_energy_eV_per_atom": 5.7, "band_gap_eV": 0.0, "states_at_fermi_level_per_eV_per_atom": 0.42, "unenhanced_sommerfeld_coefficient_mJ_per_K2_per_mol_of_atoms": 0.98, "density_g_per_cm3": 10.34, "volume_Å3_per_atom": 20.88, "magnetic_order": "none", "formation_energy_with_spin_orbit_eV_per_atom": -0.354, "band_gap_with_spin_orbit_eV": 0.0, "states_at_fermi_level_with_spin_orbit_per_eV_per_atom": 0.42, "dimensions_of_bonding": 3, "is_polar": false, "nearest_neighbours_Å": {"Nb–Nb": 2.86, "Hf–Sn": 2.9}, "neighbours": {"Hf": "5 Sn (4 at 2.90 and 1 at 2.92 Å), 4 Nb at 3.29 Å and 4 Hf at 3.77 Å", "Nb": "4 Nb at 2.86 Å, 4 Sn at 2.93 Å and 4 Hf at 3.29 Å [cuboctahedron]", "Sn": "5 Hf (4 at 2.90 and 1 at 2.92 Å) and 4 Nb at 2.93 Å"}, "lowest_mixture_of_other_formulas": [{"formula": "Hf5Sn3", "space_group": "P6_3/mcm", "share_of_atoms": 0.333, "formation_energy_eV_per_atom": -0.433, "structure_is_from": "the Materials Project"}, {"formula": "Nb3Sn", "space_group": "Pm-3n", "share_of_atoms": 0.333, "formation_energy_eV_per_atom": -0.226, "structure_is_from": "the Materials Project"}, {"formula": "Hf3Nb2Sn3", "space_group": "P6_3/mcm", "share_of_atoms": 0.333, "formation_energy_eV_per_atom": -0.385, "structure_is_by_analogy": true}], "energy_above_that_mixture_meV_per_atom": -2}, "structure": {"cell": {"a": 4.05, "c": 15.275}, "sites": [["Hf", "4e", 0, 0, 0.1697], ["Nb", "4c", 0, 0.5, 0], ["Sn", "4e", 0, 0, 0.3609]], "relaxed_in": "r²SCAN", "before_relaxation": {"source": "a calculated one from the Alexandria database", "space_group": "I4/mmm", "cell": {"a": 4.066, "c": 15.311}, "sites": [["Hf", "4e", 0, 0, 0.1693], ["Nb", "4c", 0, 0.5, 0], ["Sn", "4e", 0, 0, 0.3606]]}}, "notes_on_the_results": {"notes": ["The relaxed crystal is itself among the listed phases, one from Alexandria.", "No lower state came from starting with parallel spins."]}, "run_times": {"relaxation_and_ground_state": ["The learned potential PET-MAD, first guess at the structure, which DFT may not use (6 atoms): 14 s on 4 vCPUs (AMD EPYC).", "r²SCAN single point, 5 runs (6 atoms): from 8 s (243 k-points, light settings) to 18 s (800 k-points) on 4 vCPUs (Intel Xeon), summing to 66 s.", "r²SCAN relaxation (6 atoms, 400 k-points, 6 steps): 10 s on 4 vCPUs (Intel Xeon 6975P-C).", "r²SCAN single point with band energies (6 atoms, 400 k-points, bands at 172 k-points): 12 s on 4 vCPUs (Intel Xeon 6975P-C).", "r²SCAN single point with density of states (6 atoms, 147 k-points, 1,176-point k-mesh for the density of states): 7 s on 4 vCPUs (Intel Xeon 6975P-C).", "r²SCAN+SOC single point with density of states (6 atoms, 147 k-points, 1,176-point k-mesh for the density of states): 49 s on 4 vCPUs (Intel Xeon Platinum 8488C).", "Together these used 11 vCPU-minutes."]}}